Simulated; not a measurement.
{"formula": "Pu2O2S", "space_group": "P-3m1", "property": "a calculation that gave no result", "of": {"calculation": "the phonons' Boltzmann equation", "settings": {"functional": "r2SCAN", "temperature": 300, "grain": 100}}, "method": {"name": "the phonons' Boltzmann equation, for the crystal as relaxed in r²SCAN", "program": "dft"}, "notes": ["The remaining notes are on the crystal's structure and ground state.", "A partly filled 5f shell has several states in r²SCAN, and a calculation can end in one that is up to 0.1 eV per atom above the lowest, with another gap and another ranking of the magnetic orders.", "r²SCAN puts the filled 5f levels of plutonium too high and the empty ones too low, so the real gap may be much wider than r²SCAN's, as it was by 1.5 to 2 eV in our tests of three dioxides.", "The ground state's two gaps alone don't show whether spin–orbit coupling has inverted the bands.", "With spin–orbit coupling a gap in r²SCAN is usually too narrow, unless the bands are inverted, so it needn't be nearer the real one than the gap without.", "r²SCAN can choose the wrong magnetic order, or give one to a crystal that really has none."], "caution": "The crystal's structure or ground state is in some doubt; see the notes after the results.", "structure": {"cell": {"a": 3.917, "c": 6.78}, "sites": [["Pu", "2d", "1/3", "2/3", 0.2791], ["O", "2d", "1/3", "2/3", 0.6251], ["S", "1a", 0, 0, 0]], "relaxed_in": "r²SCAN", "starting_structure": "a measured one from the Crystallography Open Database"}, "ground_state": {"method": "r²SCAN", "program": "dft", "energy_above_hull_meV_per_atom": 0, "magnetic_order": "antiferromagnetic"}, "notes_on_the_results": {"notes": ["The conductivity isn't settled, since in 1 of the first 2 pairs of displaced supercells the electrons settled with other magnetic moments than the crystal's at rest.", "The remaining notes are on the crystal's structure and ground state.", "The ground state's moments on plutonium are the spins alone, without the orbital moments that spin–orbit coupling brings. The real moments on plutonium, and their order, may be quite different, or they may vanish.", "In its magnetic order, a distortion strains the crystal by up to 0.2% and shifts atoms by up to 0.05 Å, which is averaged out in the structure that is given."]}, "run_times": {"this_calculation": ["Drawing of randomly displaced supercells: 1 s on 4 vCPUs (AMD EPYC).", "r²SCAN single point, with its SCF unconverged, 6 runs (spin-polarised): from 30 min (60 atoms, 3×3×3 k-mesh) to 2.2 h (100 atoms, 16 k-points) on 16 vCPUs (AMD EPYC), summing to 7.8 h.", "r²SCAN single point, out of memory, 2 runs (100 atoms, 16 k-points, spin-polarised): 2 to 3 s each on 32 vCPUs (AMD EPYC).", "r²SCAN single point, 2 runs (60 atoms, 3×3×3 k-mesh, spin-polarised): 2.1 to 2.8 h each on 32 vCPUs (Intel Xeon).", "Together these used 281 vCPU-hours."]}}